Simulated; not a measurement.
{"subject": "A step of wet etching: the Ge–H bond of Ge(SiH₃)₂(OH)–H, attacked in water by OH⁻, with 3 further water molecules", "context": "The cluster is a free molecule that stands for one site of SiGe, with no lattice to hold it. The etchant is met in TMAH, KOH and ammonia baths. Clusters and etchants are crossed systematically, so this needn't be a workable etch, and one step's rate isn't a film's etch rate.", "cluster_smiles": "[OH][Ge:1]([SiH3])([SiH3])[H:2]", "etchant_smiles": "[OH-:3]", "numbered_atoms": "1 is the centre, 2 leaves it, and 3 or an atom like it attacks. Protons on N, O, S and halogens are free to move, so the names are of the starting forms.", "total_charge": -1, "method": {"search": "A learned potential (OrbMol-v2), with a correction for the solvent that we fitted to DFT, searched at random for the complexes, intermediates and saddles, with protons passing directly or by way of the other molecules. It kept only paths on which the named etchant breaks the named bond, though a water may bind the centre too, and which leave the cluster's other bonds whole. So an attack by another of the molecules, on another bond or on a capping group may be faster. Most of that search ran on a quicker network that we taught to copy the potential, which then refined the lowest. All structures are closed shells, so no path by way of radicals, or of the solid's own electrons and holes, was searched.", "structures_and_vibrations": "B3LYP-D4 in PySCF, in a C-PCM continuum of water with SMD's radii (but at least 2 Å for metals), then converged the lowest candidates, followed each saddle downhill to both its ends by relaxations in short steps, and gave the vibrations, by differences of its forces. Its basis is def2-SVP on H to F, and def2-TZVP on heavier atoms without the main groups' f functions, with diffuse functions on N, chalcogens and halogens. Every structure, vibration and energy here is from DFT or beyond. ", "energies": "Final energies are single points by PySCF, in the def2-TZVPD basis with density fitting, in SMD's continuum of water at 25 °C, with SMD18's radii for Br and I and at least 2 Å for each metal. Elements past Kr have def2's scalar-relativistic core potentials, and there is no other relativity, no spin–orbit coupling and no counterpoise correction. The second continuum is C-PCM, with 1.2 times the van der Waals radii (1.32 Å for H, and at least 2.4 Å for metals) and no surface tensions. The values in a vacuum are on the same structures. There most ions with two or more negative charges don't bind their last electrons, which only the basis holds in. CCSD(T) is a composite estimate of its basis limit in a vacuum, with ωB97M-V's solvation energy added: Hartree–Fock in quadruple zeta, MP2's correlation extrapolated from triple and quadruple zeta (both by PySCF), and Psi4's DLPNO-CCSD(T) less its local MP2 in triple zeta, with its normal cut-offs, but for a tight one on pairs and looser ones on triples. The bases are jun-cc-pV(n+d)Z for H, B to F and Al to Cl, cc-pwCVnZ for the d block, and aug-cc-pwCVnZ less its highest diffuse shell for the heavier p block, with core potentials from Cu on. The d block's outer cores and the heavier p block's d shells are correlated, and other cores are frozen. On 14 small reactions of ours, the local approximation was 0.014 eV (0.6% of their mean size) from canonical CCSD(T) on average, and at most 0.04 eV (3%), and bound every complex a little too weakly.", "charges_and_bond_orders": "Charges, Wiberg's bond orders (both in intrinsic atomic orbitals) and frontier levels are ωB97M-V's in SMD. Atoms are numbered by their lines in that point's own structure, and angles are in degrees.", "free_energies": "A free energy adds to each method's energy the zero-point and thermal terms of a rigid rotor and harmonic oscillator, with Grimme's free-rotor entropy for soft modes, at 1 mol/L. Each state is the lowest arrangement that was found for it, with no symmetry number or entropy of conformers, so values are for one bond. Changes of conformer and of hydrogen bonds, the moves of protons away from an intermediate's centre or within the reactants' and products' complexes, and a metal's uptake of water are all taken to be fast.", "barriers_and_rates": "The barrier is the largest rise in free energy along the path, from the separate reactants, their complex, or any intermediate that is reached before that rise's top. B3LYP-D4, with estimated thermal terms, judges which minima off the path are so reached. But where such a minimum seemed deep enough to raise the barrier, and its way in lay within about 30 kJ/mol of that top, ωB97M-V at 25 °C settles it for all methods. Every method's barrier is along the path that is lowest by ωB97M-V, which needn't be its own lowest. Rates are Eyring's, with no tunnelling or recrossing. The continuum is that of pure water at 25 °C at every temperature, which is a rough stand-in for a hot or concentrated bath, and its own entropy is counted in the energy. Bringing molecules together costs a gas's entropy here, so a barrier from the separate reactants probably grows too fast with temperature, by roughly 15 kJ/mol in 100 K, and these rates give no reliable activation energy."}, "known_errors": "These calculations missed their check against measurements, in every method. On 31 measured rates of molecules in water, ωB97M-V's barriers are 13 kJ/mol (17%) off on average, which is over a hundredfold in rate. It orders 49 of 53 clearly different pairs of molecules' rates rightly, but its differences are about as far off as the measured ones are large. Against 19 etch rates of Si, Ge and their compounds, each taken as one site's barrier, it's 27 kJ/mol (30%) off, and orders only 16 of 21 clear pairs rightly, so it doesn't predict selectivities. Its 22 activation energies are 30 kJ/mol (51%) too low on average. No molecule tested an oxidation, fluoride's attack on Si, or any bond of Si or Ge but Si–O, and nothing tested HfO₂, ZrO₂, a low-k film or any III–V compound but AlN. For bonds of Ge, ωB97M-V rightly makes SiGe slower than Si in TMAH, but with a barrier 40 kJ/mol (46%) too high. That of Ge in H₂O₂ is 57 (83%) too high, which wrongly makes it slower than Si there, though it really etches far faster. Water's own path also runs in such a bath, so a barrier above water's doesn't mean that this etchant slows the step. In our own tests, three new searches in place of the one, with an earlier and less thorough way of following them up, moved 102 barriers by 4 kJ/mol (6%) on average, 13 of them by over 10, and by at most 26. Converging and vibrating the structures again in a triple-zeta basis on every atom moved 21 smaller cases' barriers by 1.2 kJ/mol (1.4%) on average, and by at most 4. The forces leave out the grid's response. Adding it, on a finer grid, moved 34 structures' free energies by 0.3 kJ/mol on average (0.4% of a typical barrier), and by at most 3.", "separate_reactants": {"about": "The zero of every level is the cluster alone at 1 mol/L, and the etchant together with its waters at 1 mol/L, each in the continuum.", "cluster": {"centre": "Ge2", "centre's_charge": 0.5, "centre's_neighbours": [{"atoms": "Ge2–H6", "group": "H, which leaves", "length_ang": 1.542, "bond_order": 0.95, "charge": -0.08}, {"atoms": "Ge2–O1", "group": "OH", "length_ang": 1.845, "bond_order": 0.73, "charge": -0.89, "hydrogen_bonds_accepted": 0, "angle_from_the_leaving_atom": 101}, {"atoms": "Ge2–Si3", "group": "SiH₃", "length_ang": 2.402, "bond_order": 0.96, "charge": 0.42, "angle_from_the_leaving_atom": 112}, {"atoms": "Ge2–Si4", "group": "SiH₃", "length_ang": 2.402, "bond_order": 0.96, "charge": 0.42, "angle_from_the_leaving_atom": 112}], "highest_filled_eV": -9.269, "lowest_empty_eV": 0.856}, "etchant_with_its_waters": {"molecules": "OH⁻ + 3 H₂O", "highest_filled_eV": -9.85}}, "mechanism": "associative: the centre takes a new group, and the bond breaks afterwards", "lowest_path_found": [{"point": "the reactants' complex", "molecules": "GeSi₂H₇O⁻ + 4 H₂O", "free_energy_at_25_C_kJ_per_mol": {"ωB97M-V": 11.9, "PBE0-D3(BJ)": 7.0, "r²SCAN-D4": 3.0, "LC-ωPBE-D3(BJ)": 12.4, "ωB97M-V in C-PCM": 8.3}, "energy_without_thermal_terms_by_ωB97M-V_kJ_per_mol": -49.1, "centre": "Ge2", "centre's_charge": 0.49, "centre's_neighbours": [{"atoms": "Ge2–H5", "group": "H, which leaves", "length_ang": 1.557, "bond_order": 0.92, "charge": -0.11}, {"atoms": "Ge2–O1", "group": "O", "length_ang": 1.788, "bond_order": 0.86, "charge": -0.96, "hydrogen_bonds_accepted": 3, "angle_from_the_leaving_atom": 109}, {"atoms": "Ge2–Si3", "group": "SiH₃", "length_ang": 2.404, "bond_order": 0.96, "charge": 0.38, "angle_from_the_leaving_atom": 109}, {"atoms": "Ge2–Si4", "group": "SiH₃", "length_ang": 2.405, "bond_order": 0.96, "charge": 0.38, "angle_from_the_leaving_atom": 109}]}, {"point": "saddle 1", "what": "Between the two ends of its descents, Ge2–O6 forms and H18 moves from O6 to O7.", "unstable_mode_per_cm": "717i", "that_mode_mostly_changes": ["O7–H18", "O6–H18"], "free_energy_at_25_C_kJ_per_mol": {"ωB97M-V": 33.2, "PBE0-D3(BJ)": 36.1, "r²SCAN-D4": 28.9, "LC-ωPBE-D3(BJ)": 37.7, "ωB97M-V in C-PCM": 28.8}, "energy_without_thermal_terms_by_ωB97M-V_kJ_per_mol": -23.7, "centre": "Ge2", "centre's_charge": 0.49, "centre's_neighbours": [{"atoms": "Ge2–H5", "group": "H, which leaves", "length_ang": 1.538, "bond_order": 0.95, "charge": -0.09}, {"atoms": "Ge2–O1", "group": "OH", "length_ang": 1.882, "bond_order": 0.65, "charge": -0.93, "hydrogen_bonds_accepted": 0, "angle_from_the_leaving_atom": 97}, {"atoms": "Ge2–Si3", "group": "SiH₃", "length_ang": 2.39, "bond_order": 0.97, "charge": 0.42, "angle_from_the_leaving_atom": 115}, {"atoms": "Ge2–Si4", "group": "SiH₃", "length_ang": 2.391, "bond_order": 0.97, "charge": 0.41, "angle_from_the_leaving_atom": 114}, {"atoms": "Ge2–O6", "group": "OH₂", "length_ang": 2.646, "bond_order": 0.12, "charge": -0.83, "hydrogen_bonds_accepted": 1, "angle_from_the_leaving_atom": 77}], "other_changing_bonds": [{"atoms": "O6–H18", "length_ang": 1.172, "bond_order": 0.47}, {"atoms": "O7–H18", "length_ang": 1.259, "bond_order": 0.4}]}, {"point": "intermediate 1", "what": "an adduct", "molecules": "GeSi₂H₉O₂⁻ + 3 H₂O", "free_energy_at_25_C_kJ_per_mol": {"ωB97M-V": 30.1, "PBE0-D3(BJ)": 36.3, "r²SCAN-D4": 29.5, "LC-ωPBE-D3(BJ)": 38.2, "ωB97M-V in C-PCM": 23.9}, "energy_without_thermal_terms_by_ωB97M-V_kJ_per_mol": -40.7, "centre": "Ge2", "centre's_charge": 0.5, "centre's_neighbours": [{"atoms": "Ge2–H5", "group": "H, which leaves", "length_ang": 1.539, "bond_order": 0.93, "charge": -0.1}, {"atoms": "Ge2–O1", "group": "OH", "length_ang": 2.092, "bond_order": 0.4, "charge": -0.93, "hydrogen_bonds_accepted": 1, "angle_from_the_leaving_atom": 85}, {"atoms": "Ge2–Si3", "group": "SiH₃", "length_ang": 2.39, "bond_order": 0.96, "charge": 0.41, "angle_from_the_leaving_atom": 119}, {"atoms": "Ge2–Si4", "group": "SiH₃", "length_ang": 2.394, "bond_order": 0.96, "charge": 0.39, "angle_from_the_leaving_atom": 121}, {"atoms": "Ge2–O6", "group": "OH", "length_ang": 2.054, "bond_order": 0.43, "charge": -0.93, "hydrogen_bonds_accepted": 1, "angle_from_the_leaving_atom": 86}]}, {"point": "held point 1", "what": "No lower saddle was found for this part, in which Ge2–H5 breaks. In its place this is the structure relaxed with Ge2–H5 held apart, from which DFT falls to the bonded side when it's let go.", "force_left_on_that_bond_eV_per_ang": 0.06, "free_energy_at_25_C_kJ_per_mol": {"ωB97M-V": 97.1, "PBE0-D3(BJ)": 100.9, "r²SCAN-D4": 93.9, "LC-ωPBE-D3(BJ)": 107.3, "ωB97M-V in C-PCM": 90.2}, "energy_without_thermal_terms_by_ωB97M-V_kJ_per_mol": 33.5, "centre": "Ge2", "centre's_charge": 0.84, "centre's_neighbours": [{"atoms": "Ge2–H5", "group": "H, which leaves", "length_ang": 3.108, "bond_order": 0.05, "charge": -0.66}, {"atoms": "Ge2–O1", "group": "OH", "length_ang": 1.824, "bond_order": 0.76, "charge": -0.91, "hydrogen_bonds_accepted": 0, "angle_from_the_leaving_atom": 175}, {"atoms": "Ge2–Si3", "group": "SiH₃", "length_ang": 2.406, "bond_order": 0.93, "charge": 0.38, "angle_from_the_leaving_atom": 70}, {"atoms": "Ge2–Si4", "group": "SiH₃", "length_ang": 2.401, "bond_order": 0.95, "charge": 0.41, "angle_from_the_leaving_atom": 72}, {"atoms": "Ge2–O6", "group": "OH", "length_ang": 1.84, "bond_order": 0.7, "charge": -0.87, "hydrogen_bonds_accepted": 1, "angle_from_the_leaving_atom": 84}]}, {"point": "intermediate 2", "what": "an intermediate with the bond broken and a new group on the centre", "molecules": "GeSi₂H₈O₂ + H⁻ + 3 H₂O", "free_energy_at_25_C_kJ_per_mol": {"ωB97M-V": 89.9, "PBE0-D3(BJ)": 88.9, "r²SCAN-D4": 80.7, "LC-ωPBE-D3(BJ)": 98.2, "ωB97M-V in C-PCM": 80.1}, "energy_without_thermal_terms_by_ωB97M-V_kJ_per_mol": 28.8, "centre": "Ge2", "centre's_charge": 0.82, "centre's_neighbours": [{"atoms": "Ge2–H5", "group": "H, which leaves", "length_ang": 3.391, "bond_order": 0, "charge": -0.61}, {"atoms": "Ge2–O1", "group": "OH", "length_ang": 1.834, "bond_order": 0.73, "charge": -0.87, "hydrogen_bonds_accepted": 1, "angle_from_the_leaving_atom": 88}, {"atoms": "Ge2–Si3", "group": "SiH₃", "length_ang": 2.398, "bond_order": 0.96, "charge": 0.43, "angle_from_the_leaving_atom": 149}, {"atoms": "Ge2–Si4", "group": "SiH₃", "length_ang": 2.409, "bond_order": 0.94, "charge": 0.41, "angle_from_the_leaving_atom": 78}, {"atoms": "Ge2–O6", "group": "OH", "length_ang": 1.82, "bond_order": 0.77, "charge": -0.87, "hydrogen_bonds_accepted": 1, "angle_from_the_leaving_atom": 43}]}, {"point": "saddle 2", "what": "Between the two ends of its descents, H10 moves from O1 to H5.", "unstable_mode_per_cm": "1155i", "that_mode_mostly_changes": ["H5–H10", "O1–H10"], "free_energy_at_25_C_kJ_per_mol": {"ωB97M-V": 91.9, "PBE0-D3(BJ)": 87.4, "r²SCAN-D4": 75.2, "LC-ωPBE-D3(BJ)": 99.1, "ωB97M-V in C-PCM": 82.9}, "energy_without_thermal_terms_by_ωB97M-V_kJ_per_mol": 36.9, "centre": "Ge2", "centre's_charge": 0.82, "centre's_neighbours": [{"atoms": "Ge2–H5", "group": "H, which leaves", "length_ang": 3.34, "bond_order": 0, "charge": -0.49}, {"atoms": "Ge2–O1", "group": "OH", "length_ang": 1.798, "bond_order": 0.82, "charge": -0.92, "hydrogen_bonds_accepted": 1, "angle_from_the_leaving_atom": 39}, {"atoms": "Ge2–Si3", "group": "SiH₃", "length_ang": 2.409, "bond_order": 0.93, "charge": 0.4, "angle_from_the_leaving_atom": 81}, {"atoms": "Ge2–Si4", "group": "SiH₃", "length_ang": 2.4, "bond_order": 0.96, "charge": 0.42, "angle_from_the_leaving_atom": 148}, {"atoms": "Ge2–O6", "group": "OH", "length_ang": 1.843, "bond_order": 0.71, "charge": -0.87, "hydrogen_bonds_accepted": 1, "angle_from_the_leaving_atom": 90}], "other_changing_bonds": [{"atoms": "O1–H10", "length_ang": 1.162, "bond_order": 0.47}, {"atoms": "H5–H10", "length_ang": 1.1, "bond_order": 0.43}]}, {"point": "the products' complex", "molecules": "GeSi₂H₇O₂⁻ + H₂ + 3 H₂O", "free_energy_at_25_C_kJ_per_mol": {"ωB97M-V": 4.7, "PBE0-D3(BJ)": 9.8, "r²SCAN-D4": -3.7, "LC-ωPBE-D3(BJ)": 10.8, "ωB97M-V in C-PCM": 2.9}, "energy_without_thermal_terms_by_ωB97M-V_kJ_per_mol": -37.5, "centre": "Ge2", "centre's_charge": 0.84, "centre's_neighbours": [{"atoms": "Ge2–H5", "group": "H₂, which leaves", "length_ang": 4.062, "bond_order": 0, "charge": 0.01}, {"atoms": "Ge2–O1", "group": "OH", "length_ang": 1.868, "bond_order": 0.66, "charge": -0.87, "hydrogen_bonds_accepted": 1}, {"atoms": "Ge2–Si3", "group": "SiH₃", "length_ang": 2.413, "bond_order": 0.93, "charge": 0.37}, {"atoms": "Ge2–Si4", "group": "SiH₃", "length_ang": 2.409, "bond_order": 0.93, "charge": 0.38}, {"atoms": "Ge2–O6", "group": "O", "length_ang": 1.756, "bond_order": 0.96, "charge": -1.02, "hydrogen_bonds_accepted": 2}]}], "barrier": {"at_25_C_kJ_per_mol": {"ωB97M-V": 97.1, "PBE0-D3(BJ)": 100.9, "r²SCAN-D4": 93.9, "LC-ωPBE-D3(BJ)": 107.3, "ωB97M-V in C-PCM": 90.2}, "range_over_the_methods_kJ_per_mol": 17.1, "that_range_as_percent_of_ωB97M-V's_barrier": 18, "by_ωB97M-V_it_runs": "from the separate reactants to held point 1", "its_parts_by_ωB97M-V_kJ_per_mol": {"energy_in_a_vacuum": -5.6, "the_continuum": 39.2, "zero_point_energy": 5.2, "thermal_enthalpy": -3.4, "minus_T_times_entropy": 61.7}, "the_same_rise_by_the_structures'_B3LYP-D4_kJ_per_mol": 114.4}, "rates": [{"celsius": 25, "barrier_by_ωB97M-V_kJ_per_mol": 97.1, "log10_of_the_rate_per_second_with_1_mol_per_L_of_etchant": {"ωB97M-V": -4.2, "PBE0-D3(BJ)": -4.9, "r²SCAN-D4": -3.7, "LC-ωPBE-D3(BJ)": -6.0, "ωB97M-V in C-PCM": -3.0}, "log10_of_the_dilute_rate_constant_from_the_separate_reactants_by_ωB97M-V_L_per_mol_s": -4.2}, {"celsius": 80, "barrier_by_ωB97M-V_kJ_per_mol": 108.0, "log10_of_the_rate_per_second_with_1_mol_per_L_of_etchant": {"ωB97M-V": -3.1, "PBE0-D3(BJ)": -3.7, "r²SCAN-D4": -2.6, "LC-ωPBE-D3(BJ)": -4.6, "ωB97M-V in C-PCM": -2.1}}], "another_path": {"mechanism": "associative: the centre takes a new group, and the bond breaks afterwards", "points": ["the reactants' complex", "saddle 1", "intermediate 1", {"point": "saddle 3", "what": "Between the two ends of its descents, Ge2–H5 breaks, H17 moves from O6 to O7 and H19 moves from O7 to H5.", "unstable_mode_per_cm": "1165i", "that_mode_mostly_changes": ["O7–H19", "H5–H19"], "free_energy_at_25_C_kJ_per_mol": {"ωB97M-V": 102.9, "PBE0-D3(BJ)": 99.4, "r²SCAN-D4": 87.7, "LC-ωPBE-D3(BJ)": 109.8, "ωB97M-V in C-PCM": 98.3}, "energy_without_thermal_terms_by_ωB97M-V_kJ_per_mol": 44.0, "centre": "Ge2", "centre's_charge": 0.8, "centre's_neighbours": [{"atoms": "Ge2–H5", "group": "H₂, which leaves", "length_ang": 2.373, "bond_order": 0.13, "charge": -0.36}, {"atoms": "Ge2–O1", "group": "OH", "length_ang": 1.87, "bond_order": 0.66, "charge": -0.86, "hydrogen_bonds_accepted": 1, "angle_from_the_leaving_atom": 177}, {"atoms": "Ge2–Si3", "group": "SiH₃", "length_ang": 2.393, "bond_order": 0.94, "charge": 0.42, "angle_from_the_leaving_atom": 74}, {"atoms": "Ge2–Si4", "group": "SiH₃", "length_ang": 2.39, "bond_order": 0.95, "charge": 0.41, "angle_from_the_leaving_atom": 74}, {"atoms": "Ge2–O6", "group": "OH", "length_ang": 1.835, "bond_order": 0.72, "charge": -0.87, "hydrogen_bonds_accepted": 1, "angle_from_the_leaving_atom": 85}], "other_changing_bonds": [{"atoms": "H5–H19", "length_ang": 1.021, "bond_order": 0.49}, {"atoms": "O7–H19", "length_ang": 1.241, "bond_order": 0.41}]}, "the products' complex"], "barrier_at_25_C_kJ_per_mol": {"ωB97M-V": 102.9, "PBE0-D3(BJ)": 99.4, "r²SCAN-D4": 87.7, "LC-ωPBE-D3(BJ)": 109.8, "ωB97M-V in C-PCM": 98.3}}, "a_third_path": {"mechanism": "direct: no adduct of the new group was found to lie on the path", "points": ["the reactants' complex", {"point": "saddle 4", "what": "Between the two ends of its descents, Ge2–O8 forms, Ge2–H5 breaks and H19 moves from O7 to H5.", "unstable_mode_per_cm": "898i", "that_mode_mostly_changes": ["O7–H19", "H5–H19"], "free_energy_at_25_C_kJ_per_mol": {"ωB97M-V": 107.5, "PBE0-D3(BJ)": 105.0, "r²SCAN-D4": 95.0, "LC-ωPBE-D3(BJ)": 113.7, "ωB97M-V in C-PCM": 108.0}, "energy_without_thermal_terms_by_ωB97M-V_kJ_per_mol": 57.8, "centre": "Ge2", "centre's_charge": 0.79, "centre's_neighbours": [{"atoms": "Ge2–H5", "group": "H₂, which leaves", "length_ang": 2.366, "bond_order": 0.12, "charge": -0.34}, {"atoms": "Ge2–O1", "group": "OH", "length_ang": 1.841, "bond_order": 0.72, "charge": -0.85, "hydrogen_bonds_accepted": 1, "angle_from_the_leaving_atom": 87}, {"atoms": "Ge2–Si3", "group": "SiH₃", "length_ang": 2.388, "bond_order": 0.95, "charge": 0.42, "angle_from_the_leaving_atom": 71}, {"atoms": "Ge2–Si4", "group": "SiH₃", "length_ang": 2.388, "bond_order": 0.95, "charge": 0.43, "angle_from_the_leaving_atom": 73}, {"atoms": "Ge2–O8", "group": "OH", "length_ang": 1.876, "bond_order": 0.65, "charge": -0.86, "hydrogen_bonds_accepted": 1, "angle_from_the_leaving_atom": 171}], "other_changing_bonds": [{"atoms": "H5–H19", "length_ang": 1.002, "bond_order": 0.52}, {"atoms": "O7–H19", "length_ang": 1.265, "bond_order": 0.38}]}, "the products' complex"], "barrier_at_25_C_kJ_per_mol": {"ωB97M-V": 107.5, "PBE0-D3(BJ)": 105.0, "r²SCAN-D4": 95.0, "LC-ωPBE-D3(BJ)": 113.7, "ωB97M-V in C-PCM": 108.0}}, "net_reaction": {"about": "That bond's reaction with the neutral reagent, between separate molecules in the continuum with no explicit water, each at 1 mol/L but for water, which is pure. Against eight measured equilibria, ωB97M-V's net reactions are 28 kJ/mol (109%) too favourable for the four in which HF replaces a borate's OH, and 6 (47%) off on average for the rest.", "smiles": "O + [OH][GeH]([SiH3])[SiH3] >> [H][H] + [OH][Ge]([OH])([SiH3])[SiH3]", "free_energy_at_25_C_kJ_per_mol": {"ωB97M-V": -15.3, "PBE0-D3(BJ)": -8.3, "r²SCAN-D4": -20.0, "LC-ωPBE-D3(BJ)": -10.8, "CCSD(T)": -12.3, "ωB97M-V in C-PCM": -20.6}, "energy_without_thermal_terms_by_ωB97M-V_kJ_per_mol": -2.1}, "starts_in_the_search": 9427, "doubts": ["Some of these results are doubtful; see the notes after them."], "series": ["Ge–H, with OH or SiH₃ on the centre, in which what changes is the number of SiH₃ groups on the centre", "M(OH)–H with two M′H₃ groups, in which what changes is the elements M and M′", "Ge(SiH₃)₂(OH)–H with each etchant"], "structures_ang": {"the separate cluster": ["O -0.062 -1.923 1.148", "Ge 0.509 -0.267 0.570", "Si -1.205 1.333 1.089", "Si 1.058 -0.444 -1.761", "H -0.868 -2.200 0.685", "H 1.766 -0.060 1.440", "H -2.443 0.994 0.341", "H -0.759 2.695 0.695", "H -1.500 1.316 2.546", "H -0.163 -0.792 -2.533", "H 1.589 0.853 -2.253", "H 2.079 -1.503 -1.968"], "the reactants' complex": ["O -0.501 0.036 0.980", "Ge 1.095 0.700 0.523", "Si 0.767 2.846 -0.507", "Si 2.177 -0.832 -0.982", "H 1.972 0.866 1.799", "O -1.919 -0.323 -1.185", "O -2.101 1.733 2.156", "O -0.421 -2.483 1.612", "O -1.217 -3.035 -1.016", "H -1.369 -0.149 -0.347", "H 2.055 3.426 -0.976", "H -0.131 2.706 -1.686", "H 0.140 3.813 0.435", "H 3.540 -0.351 -1.341", "H 1.393 -0.966 -2.238", "H 2.311 -2.183 -0.373", "H -1.469 0.175 -1.884", "H -1.473 1.081 1.699", "H -2.542 2.197 1.431", "H -0.425 -1.484 1.401", "H 0.505 -2.696 1.799", "H -0.897 -2.969 -0.087", "H -1.493 -2.111 -1.212"], "saddle 1": ["O 2.517 -0.929 -2.290", "Ge 1.107 -0.214 -1.268", "Si 1.544 2.128 -1.081", "Si -0.901 -0.803 -2.424", "H 1.363 -1.022 0.015", "O -0.771 0.656 0.381", "O -1.982 -1.205 1.365", "O 0.641 0.963 2.690", "O -0.501 -1.502 3.505", "H 2.535 -0.542 -3.179", "H 1.929 2.503 0.304", "H 2.658 2.525 -1.987", "H 0.342 2.910 -1.470", "H -1.754 0.396 -2.632", "H -0.587 -1.377 -3.763", "H -1.681 -1.817 -1.668", "H -1.403 1.308 0.050", "H -1.383 -0.242 0.819", "H -1.941 -1.948 0.745", "H 0.154 0.975 1.827", "H 0.315 0.137 3.107", "H -1.099 -1.452 4.265", "H -1.103 -1.447 2.689"], "intermediate 1": ["O 0.130 2.171 -0.132", "Ge 0.489 0.200 -0.735", "Si 1.197 0.961 -2.887", "Si -1.821 -0.320 -0.384", "H 1.502 0.182 0.424", "O 1.034 -1.757 -1.045", "O 0.369 -2.771 1.292", "O 0.196 -0.755 3.246", "O -0.408 1.874 2.419", "H -0.581 2.588 -0.641", "H 0.261 1.994 -3.409", "H 1.271 -0.137 -3.891", "H 2.548 1.585 -2.803", "H -2.170 -0.335 1.061", "H -2.199 -1.642 -0.956", "H -2.674 0.715 -1.034", "H 0.538 -2.150 -1.779", "H 0.610 -2.443 0.368", "H -0.483 -3.220 1.188", "H -0.007 0.128 2.866", "H 0.229 -1.384 2.492", "H -0.214 2.040 1.440", "H 0.182 2.474 2.898"], "held point 1": ["O 1.950 0.952 0.991", "Ge 0.824 -0.313 0.314", "Si -1.196 -0.371 1.620", "Si 2.190 -2.267 0.032", "H -1.008 -2.628 -0.658", "O 0.444 0.437 -1.322", "O 0.387 3.223 1.443", "O -0.971 2.696 -0.881", "O -0.960 -1.441 -2.736", "H 1.453 1.775 1.213", "H -2.378 -0.152 0.751", "H -1.158 0.715 2.640", "H -1.318 -1.668 2.329", "H 2.132 -2.735 -1.374", "H 3.601 -1.928 0.364", "H 1.733 -3.343 0.945", "H -0.076 -0.189 -1.891", "H -0.195 3.028 2.193", "H -0.177 3.083 0.641", "H -1.893 2.433 -0.739", "H -0.495 1.852 -1.107", "H -1.875 -1.175 -2.915", "H -1.015 -1.987 -1.850"], "intermediate 2": ["O 0.376 1.152 -0.920", "Ge 0.669 -0.545 -0.290", "Si 2.737 -0.436 0.918", "Si 0.358 -2.080 -2.121", "H -2.691 -1.007 -0.280", "O -0.630 -0.842 0.950", "O 0.479 2.903 1.237", "O -2.270 1.013 -1.655", "O -0.673 0.978 2.951", "H -0.549 1.197 -1.274", "H 2.538 0.327 2.174", "H 3.763 0.233 0.079", "H 3.185 -1.815 1.238", "H -0.713 -1.584 -3.019", "H -0.008 -3.418 -1.592", "H 1.625 -2.192 -2.890", "H -1.540 -0.934 0.463", "H 0.073 2.315 1.911", "H 0.462 2.348 0.423", "H -2.410 0.744 -2.576", "H -2.472 0.176 -1.113", "H -0.710 0.293 2.231", "H -1.599 1.176 3.156"], "saddle 2": ["O 0.484 1.200 0.576", "Ge 0.677 -0.475 -0.048", "Si 1.531 -1.894 1.701", "Si 1.815 -0.378 -2.159", "H -0.560 1.169 2.582", "O -1.017 -1.076 -0.454", "O -0.697 2.858 -1.147", "O -2.326 -0.535 1.937", "O -2.081 0.699 -2.312", "H -0.045 1.196 1.611", "H 2.737 -1.276 2.309", "H 0.499 -2.090 2.751", "H 1.903 -3.219 1.139", "H 3.269 -0.187 -1.921", "H 1.608 -1.646 -2.906", "H 1.297 0.759 -2.959", "H -1.574 -0.986 0.357", "H -0.227 2.264 -0.491", "H 0.005 3.211 -1.713", "H -2.256 -1.254 2.584", "H -1.647 0.137 2.237", "H -1.762 0.011 -1.682", "H -1.632 1.513 -1.992"], "the products' complex": ["O -0.570 1.712 0.067", "Ge 0.148 0.148 -0.661", "Si 2.388 0.706 -1.364", "Si -1.467 -0.328 -2.383", "H 1.348 2.201 2.633", "O 0.165 -1.089 0.586", "O 2.489 -1.537 1.679", "O -2.995 0.953 1.233", "O -2.161 -1.702 1.525", "H 0.004 2.061 0.768", "H 2.349 1.652 -2.512", "H 3.137 1.345 -0.251", "H 3.112 -0.521 -1.789", "H -0.973 -1.442 -3.235", "H -1.694 0.860 -3.248", "H -2.761 -0.736 -1.776", "H 2.911 -2.202 1.117", "H 1.585 -1.369 1.248", "H 1.759 1.773 2.155", "H -2.791 -0.003 1.356", "H -2.168 1.306 0.831", "H -1.238 -1.490 1.134", "H -2.576 -2.298 0.885"], "saddle 3": ["O 0.338 1.392 1.790", "Ge -0.230 -0.082 0.789", "Si -1.972 -1.184 2.005", "Si 1.826 -1.181 0.263", "H -0.822 -1.998 -0.480", "O -0.898 0.854 -0.641", "O -2.062 -1.057 -2.116", "O 2.234 2.815 0.348", "O 1.100 1.965 -2.095", "H -0.404 1.949 2.074", "H -1.524 -2.560 2.336", "H -2.293 -0.472 3.274", "H -3.202 -1.244 1.177", "H 2.999 -0.498 0.876", "H 2.006 -1.196 -1.210", "H 1.774 -2.574 0.772", "H -1.374 0.235 -1.266", "H -1.570 -1.220 -2.935", "H -1.387 -1.633 -1.248", "H 1.941 2.568 -0.556", "H 1.579 2.357 0.924", "H 1.594 1.226 -2.479", "H 0.348 1.539 -1.602"], "saddle 4": ["O -0.369 -0.390 1.444", "Ge 0.643 -0.486 -0.090", "Si -0.630 -1.083 -2.021", "Si 2.149 1.366 -0.019", "H -0.540 1.412 -0.865", "O -0.168 -4.133 0.596", "O -1.481 3.270 0.030", "O 1.600 -2.064 0.244", "O -1.329 2.042 2.438", "H -1.003 -1.123 1.503", "H -0.414 -2.510 -2.394", "H -2.073 -0.882 -1.746", "H -0.202 -0.227 -3.154", "H 3.495 0.944 0.458", "H 2.278 1.909 -1.394", "H 1.625 2.407 0.896", "H -0.511 -4.292 -0.296", "H -2.379 3.270 -0.337", "H -0.962 2.237 -0.486", "H 2.212 -1.975 0.991", "H 0.495 -3.408 0.479", "H -1.436 2.547 1.586", "H -1.000 1.167 2.137"]}, "notes_on_the_results": {"doubts": ["The highest point of the climb is held point 1, and no saddle, so the barrier is only a rough one."]}, "run_times": ["search by a learned potential (OrbMol-v2) plus a model of solvation, 4 runs (11 to 23 atoms): 15 to 987 s each on 16 vCPUs (AMD EPYC).", "convergence of saddles, with the descents to their ends, by B3LYP-D4 in C-PCM water, in PySCF, 5 runs (23 atoms): 493 to 659 s each on 8 vCPUs (AMD EPYC).", "relaxation of the lowest candidates by B3LYP-D4 in C-PCM water, in PySCF, 4 runs (23 atoms): 313 to 363 s each on 8 vCPUs (AMD EPYC).", "vibrations by B3LYP-D4 in C-PCM water, in PySCF, 10 runs (13 to 23 atoms): 110 to 780 s each on 16 vCPUs (AMD EPYC, Intel Xeon).", "def2-TZVPD single points in PySCF, in four functionals in SMD water, and in ωB97M-V also in C-PCM and a vacuum, 14 runs (2 to 23 atoms): 5 to 739 s each on 4 vCPUs (AMD EPYC, Intel Xeon).", "relaxation of the lowest candidates by B3LYP-D4 in C-PCM water, in PySCF, 5 runs (2 to 13 atoms): 12 to 128 s each on 4 vCPUs (AMD EPYC).", "vibrations by B3LYP-D4 in C-PCM water, in PySCF, 4 runs (2 to 12 atoms): 4 to 249 s each on 4 vCPUs (AMD EPYC).", "search by a learned potential (OrbMol-v2) plus a model of solvation, 2 runs (2 to 3 atoms): 10 to 13 s each on 4 vCPUs (AMD EPYC)."]}